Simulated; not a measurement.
{"formula": "VW2Ir9", "space_group": "P4/mmm", "property": "electric field gradients and quadrupole couplings", "method": {"name": "r²SCAN", "program": "dft", "known_error": "In our tests on 74 crystals, none a known magnet or with a U, 83 quadrupole couplings lay typically 10% from the measured ones, but small ones can be far off, and in four salts with nearly degenerate d orbitals Fe's Mössbauer splittings were mostly 1.6 to 3 times too large."}, "notes": ["Spin–orbit coupling is left out, which can move the gradients at and beside W and Ir. In our tests it moved some heavy elements' by next to nothing, and Bi's in Bi₂Se₃ by over half.", "The gradients are those of the magnetic state, whose order, uneven filling of the orbitals or slight distortion can give a site a gradient or an asymmetry that the structure's symmetry forbids. An NQR line leaves out the hyperfine field of that order, which would split it.", "The remaining notes are on the crystal's structure and ground state.", "r²SCAN can give a metal moments that are too large, or that the real one lacks, and can choose the wrong order."], "caution": "Some of these results are doubtful; see the notes after them.", "structure": {"cell": {"a": 3.853, "c": 11.563}, "sites": [["V", "1a", 0, 0, 0], ["W", "2g", 0, 0, 0.3291], ["Ir", "1c", 0.5, 0.5, 0], ["Ir", "2e", 0, 0.5, 0.5], ["Ir", "2h", 0.5, 0.5, 0.3335], ["Ir", "4i", 0, 0.5, 0.1668]], "relaxed_in": "r²SCAN", "starting_structure": "a calculated one from the Alexandria database"}, "values": {"sites": null}, "ground_state": {"method": "r²SCAN", "program": "dft", "energy_above_hull_meV_per_atom": 45, "magnetic_order": "ferromagnetic", "kind_of_order_is_decided_in_this_method": false}, "notes_on_the_results": {"notes": ["The gradients are for atoms at rest. Vzz is the tensor's principal value of largest size, in 10²¹ V/m², and η its asymmetry. C_Q is the size of eQVzz/h, for ¹⁹¹Ir, which has spin 3/2 and Q = +816 mb (Stone, IAEA, INDC(NDS)-0833, 2021). A site's number counts its element's sites in the structure's order. None is given as a value, since a gradient at Ir didn't settle.", "At Ir1, Vzz = −5.52 along c and η = 0, so ¹⁹¹Ir has C_Q = 109 MHz and its NQR line at 54.5 MHz.", "At Ir2, Vzz = −1.17 at right angles to c and η = 0.44, so ¹⁹¹Ir has C_Q = 23.1 MHz and its NQR line at 11.9 MHz. A coarser mesh of k-points changes it by 12%.", "The gradient at Ir3 didn't settle, since its Vzz of about −0.15 changes by 0.14 on a coarser mesh of k-points.", "At Ir4, Vzz = −2.33 at right angles to c and η = 0.22, so ¹⁹¹Ir has C_Q = 46.0 MHz and its NQR line at 23.2 MHz.", "By Löwdin's projections, Ir1's d orbitals hold 7.90 electrons, and dxy + dx²−y² − (dxz + dyz)/2 − dz² is +0.04, with z along the axis of Vzz; Ir2's d orbitals hold 7.89 electrons, and dxy + dx²−y² − (dxz + dyz)/2 − dz² is +0.01, with z along the axis of Vzz; Ir4's d orbitals hold 7.88 electrons, and dxy + dx²−y² − (dxz + dyz)/2 − dz² is +0.02, with z along the axis of Vzz. These counts move charge from anions to cations, so they compare only between sites with like neighbours, and to about 0.03 electron. A positive imbalance makes Vzz more positive, but uneven p orbitals, which aren't counted, often outweigh it.", "Vzz at other sites: V −1.54, W −0.54. Vzz at W is unsure, since it changes much with the k-points.", "At another element's site that isn't called unsure, a coarser mesh of k-points may change the gradient by up to a quarter, or by 0.04 × 10²¹ V/m² where it is small.", "The remaining notes are on the crystal's structure and ground state.", "The magnetic order is undecided, since the lowest states are too close to rank with confidence."]}, "run_times": {"this_property": ["r²SCAN single point with electric field gradients, 2 runs (12 atoms, spin-polarised, 800 eV cutoff): 55 s (486 k-points) and 4.5 min (1,152 k-points) on 16 vCPUs.", "r²SCAN single point, 2 runs (12 atoms, 648 k-points, spin-polarised): 27 to 81 s each on 16 vCPUs.", "Together these used 1.9 vCPU-hours."]}}